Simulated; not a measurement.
{"formula": "Ca2GeSiN4", "space_group": "I-4", "property": "lattice thermal conductivity", "of": {"temperature_K": 300}, "method": {"name": "harmonic phonons by finite displacements in r²SCAN", "program": "Our DFT code for the forces and phonopy 4.13 for the interpolation, with our own scripts for the force constants and sums", "known_error": "In our tests of r²SCAN, 11 of 136 crystals with a measured structure had an imaginary mode, and in 7 crystals whose lowest mode was at 20i to 73i cm⁻¹, VASP's lay within 9 cm⁻¹ of it."}, "notes": ["Wavevectors q are in the reciprocal axes of the conventional cell.", "The remaining notes are on the crystal's structure and ground state.", "The gap in r²SCAN is typically 20 to 30% too narrow, by our tests."], "caution": "Some of these results are doubtful; see the notes after them.", "structure": {"cell": {"a": 5.327, "c": 7.068}, "sites": [["Ca", "2a", 0, 0, 0], ["Ca", "2c", 0, 0.5, 0.25], ["Ge", "2b", 0, 0, 0.5], ["Si", "2d", 0, 0.5, 0.75], ["N", "8g", 0.1591, 0.2599, 0.6295]], "relaxed_in": "r²SCAN", "starting_structure": "a calculated one from the Open Quantum Materials Database"}, "values": {"conductivity_W_per_m_K": null}, "ground_state": {"method": "r²SCAN", "program": "our DFT code", "energy_above_hull_meV_per_atom": 16, "magnetic_order": "none"}, "notes_on_the_results": {"notes": ["No conductivity was calculated, since the Boltzmann equation needs every phonon to be real.", "There are imaginary modes at 1 of the 7 wavevectors that were calculated. The lowest calculated mode is 41i cm⁻¹ at the zone-boundary point q = (0, 0, 1). It has 47% of its kinetic energy on N and 42% on Ca. N moves furthest. So the crystal would distort at 0 K, unless zero-point motion prevents it. Heat can make such a structure stable, which harmonic phonons can't show.", "The remaining notes are on the crystal's structure and ground state.", "The crystal lies 16 meV per atom above another structure of this formula, one from our own calculations in space group Pc."]}, "run_times": {"this_property": ["Our DFT code, r²SCAN single point, 59 runs: from 9 s (8 atoms, 128 k-points) to 24 s (16 atoms, 64 k-points) on 4 vCPUs (AMD EPYC), summing to 18 min.", "Our DFT code, r²SCAN single point, 26 runs (32 atoms, 32 k-points): 8 to 16 s each on 16 vCPUs (AMD EPYC), summing to 5.0 min.", "Our DFT code, r²SCAN DFPT permittivity and Born charges with their ground state (8 atoms, 108 k-points, further k-points of its own for the field's response): 11 s on 4 vCPUs (AMD EPYC).", "phonopy, phonon spectrum and thermal properties from given force constants (8 atoms): 4 s on 4 vCPUs (Intel Xeon).", "phonopy, phonon density of states from given force constants (8 atoms): 2 s on 4 vCPUs (Intel Xeon).", "Together these used 2.5 vCPU-hours."]}}